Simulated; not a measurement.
{"formula": "CsScP2Se2S5", "space_group": "C2", "property": "band gap", "method": {"name": "HSE06, without phonons or spin–orbit coupling, but for the values that name the coupling", "program": "dft", "known_error": "In our tests on 150 semiconductors to which it gave 1 to 4 eV, HSE06 missed the measured gap by 0.3 eV on average, and was up to about 1 eV too narrow in ionic ones."}, "values": {"band_gap_eV": 2.65, "gap_type": "direct", "valence_top_at": "Γ", "conduction_bottom_at": "Γ", "least_direct_gap_eV": 2.65, "band_gap_with_spin_orbit_eV": 2.64}, "structure": {"cell": {"a": 8.818, "b": 10.096, "c": 6.654, "beta": 97.16}, "sites": [["Cs", "2a", 0, 0, 0], ["Sc", "2b", 0, 0.6124, 0.5], ["P", "4c", 0.1932, 0.2518, 0.5869], ["Se", "4c", 0.1203, 0.4193, 0.7561], ["S", "2b", 0, 0.1243, 0.5], ["S", "4c", 0.1723, 0.6344, 0.2179], ["S", "4c", 0.2005, 0.7829, 0.6602]], "relaxed_in": "r²SCAN+rVV10", "starting_structure": "a calculated one from the Open Quantum Materials Database"}, "ground_state": {"method": "r²SCAN+rVV10", "program": "dft", "energy_above_hull_meV_per_atom": 6, "band_gap_eV": 1.96, "magnetic_order": "none"}, "notes_on_the_results": {"notes": ["The gap with spin–orbit coupling is HSE06's, less the 0.01 eV that the coupling takes from the gap in r²SCAN on this structure."]}, "run_times": {"this_property": ["HSE06 single point with band energies (11 atoms, 36 k-points, bands at 5 k-points): 27 s on 16 vCPUs (Intel Xeon).", "r²SCAN single point, 2 runs (11 atoms): 22 s (36 k-points) and 46 s (144 k-points) on 4 vCPUs (Intel Xeon).", "r²SCAN single point with band energies (11 atoms, 36 k-points, bands at 75 k-points): 21 s on 16 vCPUs (Intel Xeon).", "r²SCAN single point with band energies (11 atoms, 36 k-points, bands at 15 k-points): 18 s on 4 vCPUs (Intel Xeon).", "r²SCAN+SOC single point with band energies (11 atoms, 36 k-points, with a search for the band edges over many further k-points): 77 s on 16 vCPUs (Intel Xeon).", "Together these used 39 vCPU-minutes.", "Of these, the runs added for a study of the band edges with spin–orbit coupling (methods run: r²SCAN, r²SCAN+SOC) used 32 vCPU-minutes.", "A calculation may also rest on runs that weren't added for it."]}}